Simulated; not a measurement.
{"material": "amorphous Ta₀.₆Sc₀.₄O₂.₁ on GaN", "family": "amorphous insulators on GaN and silicon carbide", "design": {"channel": "GaN", "host": "Ta", "guest": "Sc", "share": 0.4, "nitrogen": 0}, "what": "band alignment of amorphous Ta₀.₆Sc₀.₄O₂.₁ on GaN(0001)", "method": "The line-up is the mean of 10 stacks in r²SCAN, and the insulator's edges are the median of 6 vibrating cells in dielectric-dependent PBE0. All were quenched with the learned potential PET-MAD. The channel's edges are HSE06's, with spin–orbit coupling. The code is our DFT code, but for the channel's lattice and spin–orbit shift and the permittivity, which are VASP's. The interfaces are abrupt, with no interlayer. A stack has a gap if r²SCAN gives it over 0.3 eV at its one k-point. The others are averaged in, and the barriers are unsound if they are the majority. The optical permittivity is from r²SCAN in VASP.", "check_against_measurements": {"summary": "Barriers for holes were compared with 18 photoemission values from three groups, mostly of simple oxides on GaN. A change of insulator within one group's values was 0.63 eV off, against 1.03 eV for predicting no change, but among the metal oxides alone it was hardly better than predicting no change. Barriers for electrons failed the same check (1.6 eV off, no better than no change), and oxynitrides, the interface's own dipole and the other properties are unchecked.", "properties": {"barrier for holes": {"bar": "missed, with an error in a change of 0.63 eV, where 0.5 was allowed and predicting no change gives 1.03", "least_change_taken_as_resolved": "0.65 eV"}}, "failed": {"barrier for electrons": "an error in a change of 1.63 eV, against a bar of 0.50 and 1.60 for predicting no change"}}, "known_limit": "Against 12 measured cases on GaN and SiC, ten of this method's conduction edges were within about 0.8 eV, as often high as low. MgO's was about 3 eV too low, and that of an oxide of Al and Ti 1.5 eV too high. So a change in the barrier for electrons between insulators was no better than predicting none.", "caveats": ["By our own rule, a cell is partly crystallised if its cations' strongest Bragg peak is over half a perfect crystal's. Glassy ones have 0.15 to 0.4 of it, and some lie between.", "The hybrid's gaps of these glasses can miss those of real films by about 2 eV either way. Silica's is 9.9 eV against a measured 8.9 (Afanas'ev and Stesmans, 2000), and MgO's barriers on GaN are 2.3 eV for holes and 0.1 for electrons, against a measured 1.2 and 2.8 (Supardan and colleagues, 2019)."], "against_photoemission": "This very pair wasn't compared. In the check's Ta₂O₅ on GaN, the insulator's conduction edge over the channel's valence edge is 0.78 eV above one group's measured value, and the barrier for holes is 0.44 eV above one group's measured value. This design may miss by another amount.", "percent_of_stacks_with_a_gap": 100.0, "channel_gap_ev": 3.154, "values": {"electron_barrier_ev": 1.726, "hole_barrier_ev": 1.006, "insulator_gap_ev": 5.886, "density_g_cm3": 6.029, "optical_permittivity": 3.941}, "standard_errors_of_sampling": {"electron_barrier_ev": 0.163, "hole_barrier_ev": 0.16, "insulator_gap_ev": 0.176, "density_g_cm3": 0.104, "optical_permittivity": 0.071}, "partly_crystallised_but_counted_with_the_rest": {"stacks": "0 of 10", "cells_of_the_glass": "0 of 6"}, "definitions": "The barrier for holes is the channel's valence edge less the insulator's, and that for electrons is the insulator's conduction edge less the channel's. By our own rule, the glass's valence edge passes over one filled level for every 20 anions, which in oxides usually puts it 0.2 to 0.7 eV under the highest, and with nitrogen can put it further. Its conduction edge passes over up to as many empty levels that are spread over fewer than ten atoms.", "run_times": ["r²SCAN and HSE06 on the channel's crystal in our DFT code (4 atoms): 11 s on 16 vCPUs (Intel Xeon).", "melt, quench and vibrations of the glass with PET-MAD, 6 runs (99 atoms): 2,067 to 2,148 s each on 4 vCPUs (AMD EPYC).", "r²SCAN relaxation of the glass in our DFT code, 6 runs (99 atoms): 135 to 538 s each on 16 vCPUs (AMD EPYC, Intel Xeon).", "levels of the glass in our DFT code, once with HSE06 and twice with dielectric-dependent PBE0, 6 runs (99 atoms): 218 to 419 s each on 16 vCPUs (AMD EPYC).", "melt and quench of the insulator on the channel with PET-MAD, 10 runs (282 atoms): 587 to 1,859 s each on 16 vCPUs (AMD EPYC, Intel Xeon).", "r²SCAN relaxation of the stack in our DFT code, 10 runs (372 atoms): 340 to 882 s each on 16 vCPUs (AMD EPYC, Intel Xeon)."]}